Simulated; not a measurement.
{"formula": "ZnScMo3O8", "space_group": "Cc", "property": "electric field gradients and quadrupole couplings", "method": {"name": "r²SCAN+U (U = 2.7 eV on Mo)", "program": "dft", "known_error": "In our tests on 74 crystals, none a known magnet or with a U, 83 quadrupole couplings lay typically 10% from the measured ones, but small ones can be far off, and in four salts with nearly degenerate d orbitals Fe's Mössbauer splittings were mostly 1.6 to 3 times too large."}, "notes": ["The gradients are for atoms at rest. Vzz is the tensor's principal value of largest size. A coupling is the size of eQVzz/h, for the isotope's tabulated quadrupole moment Q (Stone, IAEA, INDC(NDS)-0833, 2021). A site's number counts its element's sites in the structure's order.", "The gradients are those of the magnetic state, whose order, uneven filling of the orbitals or slight distortion can give a site a gradient or an asymmetry that the structure's symmetry forbids. Where it makes a site's atoms differ, the largest is given. An NQR line leaves out the hyperfine field of that order, which would split it.", "The remaining notes are on the crystal's structure and ground state.", "The gap in r²SCAN+U may be too narrow, but a U on Mo or W can also open a gap in a crystal that is really a metal.", "r²SCAN+U can choose the wrong magnetic order, or give one to a crystal that really has none.", "With a U, an order of the d orbitals can distort a crystal far more than it really does."], "caution": "Some of these results are doubtful; see the notes after them.", "values": {"sites": {"Zn": {"Vzz_1e21_V_per_m2": -0.75, "asymmetry": 0.81, "isotope": "67Zn", "quadrupole_coupling_size_MHz": 2.21, "highest_NQR_line_MHz": 0.603}, "Sc": {"Vzz_1e21_V_per_m2": -1.26, "asymmetry": 0.94, "Vzz_axis": "at 40° to its shortest bond (to O)", "isotope": "45Sc", "quadrupole_coupling_size_MHz": 6.69, "highest_NQR_line_MHz": 1.3}, "Mo1": {"Vzz_1e21_V_per_m2": -13.8, "asymmetry": 0.82, "isotope": "95Mo", "quadrupole_coupling_size_MHz": 7.33, "highest_NQR_line_MHz": 2.0}, "Mo2": {"Vzz_1e21_V_per_m2": -2.83, "asymmetry": 0.24, "isotope": "95Mo", "quadrupole_coupling_size_MHz": 1.5, "highest_NQR_line_MHz": 0.446}, "Mo3": {"Vzz_1e21_V_per_m2": -13.8, "asymmetry": 0.74, "isotope": "95Mo", "quadrupole_coupling_size_MHz": 7.36, "highest_NQR_line_MHz": 2.03}, "O1": {"Vzz_1e21_V_per_m2": 1.86, "asymmetry": 0.26, "isotope": "17O", "quadrupole_coupling_size_MHz": 1.15, "highest_NQR_line_MHz": 0.341}, "O2": {"Vzz_1e21_V_per_m2": 2.78, "asymmetry": 0.78, "isotope": "17O", "quadrupole_coupling_size_MHz": 1.72, "highest_NQR_line_MHz": 0.472}, "O3": {"Vzz_1e21_V_per_m2": 1.52, "asymmetry": 0.18, "isotope": "17O", "quadrupole_coupling_size_MHz": 0.943, "highest_NQR_line_MHz": 0.281}, "O4": {"Vzz_1e21_V_per_m2": 1.31, "asymmetry": 0.54, "isotope": "17O", "quadrupole_coupling_size_MHz": 0.808, "highest_NQR_line_MHz": 0.231}, "O5": {"Vzz_1e21_V_per_m2": -3.12, "asymmetry": 0.8, "isotope": "17O", "quadrupole_coupling_size_MHz": 1.93, "highest_NQR_line_MHz": 0.528}, "O6": {"Vzz_1e21_V_per_m2": 3.22, "asymmetry": 0.66, "isotope": "17O", "quadrupole_coupling_size_MHz": 1.99, "highest_NQR_line_MHz": 0.557}, "O7": {"Vzz_1e21_V_per_m2": 2.41, "asymmetry": 0.59, "isotope": "17O", "quadrupole_coupling_size_MHz": 1.49, "highest_NQR_line_MHz": 0.422}, "O8": {"Vzz_1e21_V_per_m2": -2.59, "asymmetry": 0.38, "isotope": "17O", "quadrupole_coupling_size_MHz": 1.6, "highest_NQR_line_MHz": 0.468}}}, "structure": {"cell": {"a": 6.078, "b": 10.665, "c": 9.732, "beta": 90.52}, "sites": [["Zn", "4a", 0, 0.165, 0], ["Sc", "4a", 0.0054, 0.1682, 0.6017], ["Mo", "4a", 0.2354, 0.4203, 0.8175], ["Mo", "4a", 0.2381, 0.0865, 0.3234], ["Mo", "4a", 0.4983, 0.1624, 0.8185], ["O", "4a", 0.0055, 0.3304, 0.7179], ["O", "4a", 0.2202, 0.2489, 0.4521], ["O", "4a", 0.2516, 0.0876, 0.7195], ["O", "4a", 0.2538, 0.4144, 0.2208], ["O", "4a", 0.2745, 0.26, 0.9446], ["O", "4a", 0.4829, 0.484, 0.9534], ["O", "4a", 0.4837, 0.3296, 0.7009], ["O", "4a", 0.4905, 0.0005, 0.9324]], "relaxed_in": "r²SCAN+U (U = 2.7 eV on Mo)", "starting_structure": "a calculated one from the Materials Project"}, "ground_state": {"method": "r²SCAN+U", "program": "dft", "energy_above_hull_meV_per_atom": 63, "magnetic_order": "antiferromagnetic", "kind_of_order_is_decided_in_this_method": false}, "notes_on_the_results": {"notes": ["Where the asymmetry is near 1, Vzz's sign and axis say little.", "The remaining notes are on the crystal's structure and ground state.", "The crystal's relaxation began in space group P6_3mc with 26 atoms in the primitive cell, and didn't keep that symmetry.", "The magnetic order is undecided, since the lowest states are too close to rank with confidence.", "Against the structure on which the magnetic orders were first compared, the lowest one's relaxation strains the crystal by up to 2.9% and shifts atoms by up to 0.06 Å.", "The electrons with a U may settle in several states, and this is the lowest that a search found in this cell.", "A U works against bonds between atoms of Mo or W, and favours moments in their place: in our tests with r²SCAN, it removed the pairs of MoO₂'s measured structure, and took the real La₂Mo₂O₇ from 9 to 67 meV per atom above the hull. Here such atoms have moments and lie near enough to bond, so those moments, the structure and any gap may be false, and the crystal may seem more stable than it is."]}, "run_times": {"this_property": ["r²SCAN+U single point with electric field gradients (52 atoms, 60 k-points, spin-polarised): 3.4 min on 16 vCPUs (AMD EPYC)."]}}